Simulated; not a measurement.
{"subject": "Segregation of P in place of Mo to the (114)[1-10] symmetric tilt boundary of MoSi2 (C11b)", "series": ["Guests in place of Mo at the (114)[1-10] symmetric tilt boundary of MoSi2 (C11b), in which the guest changes", "P in place of Mo at the grain boundaries of MoSi2 (C11b), in which the boundary changes"], "method": "Plane-wave PAW r²SCAN, at a cutoff of 450 eV, with no spin–orbit coupling, zero-point energy or entropy. The periodic cell has 144 sites and one guest for every 0.81 nm² of the boundary, 9.1 Å from its images. Its size is fixed, and its second boundary, whose atoms are held, is 12.0 Å away. The learned potential PET-MAD proposed forms at the boundary from 38 starts. r²SCAN relaxed 8 of those forms, mostly the likeliest to be lowest. The perfect crystal, in a cell of 81 sites, was searched likewise. Throughout, the perfect crystal included, the guest replaces one Mo atom. It may prefer another sort of site, which isn't compared here. A guest beside a vacancy wasn't tried, and a large one may lie lower there. Relaxations ran to 0.015 eV/Å, looser than the program's default, on 4 k-points with a Gaussian smearing of 0.25 eV. Each energy is a single point on 29 k-points, at a smearing of 0.15 eV, with a search for lower electronic states, extrapolated to no smearing. In those the program solves a few k-points and interpolates to the rest, which isn't its default, and the search's trials take a coarser mesh. The other cells' meshes are about as dense. The other methods are such single points on r²SCAN's lowest structures, scaled to their own volume of MoSi2: PBEsol (300 eV, lengths × 0.9978) and RPBE (300 eV, lengths × 1.0101). Neighbours are an element's atoms up to 1.25 times as far as its nearest. A segregation energy is a form's energy less that of the guest's lowest form in the perfect crystal, so a negative one means that the boundary binds it. The perfect crystal's lowest form was also relaxed in r²SCAN in a cell of 432 sites. That changes its lowest energy by -0.09 eV in r²SCAN, -0.07 eV in PBEsol and -0.07 eV in RPBE, and the segregation energies count from there. Whether the guest would dissolve or precipitate isn't tested.", "known_errors": "In our tests on 6 cases in conducting compounds, twice the area moved the lowest segregation energy by 0.03 eV on average (3% of the mean size, and at most 0.05 eV), and the change in the work of separation by 0.02 eV on average (2% of the mean size, and at most 0.03 eV). Harder searches on other potentials found a form over 0.05 eV lower, in the bulk or at the boundary, in 1 of 20 random cases, and on the faces in 1 of 20. The wider cells were of NiAl, RuAl and TiN, the searches were in those, ZrN and TaN, and neither had a silicide or an antisite. In MoSi2 and WSi2 a defect's energy can converge slowly with the cell's size. So a weak binding's sign may differ at a lower coverage. ", "lab_check": "Too few measurements could be compared to pass or fail our segregation energies in conducting compounds. Against the only one, a loosely measured free energy in NiAl, r²SCAN bound the guest too strongly, by 438% of the measured size.", "clean_boundary": {"method": "r²SCAN", "crystal": "C11b", "disorientation_deg": 81.73, "energy_J_m2": 1.927, "excess_volume_A": 0.18, "work_of_separation_J_m2": 3.55, "roomiest_hole_radius_A": 2.0, "roomiest_hole_radius_in_the_bulk_A": 1.73, "repeat_in_coincidence_cells": 1, "found_by": "A search of 1,201 trials on interatomic potentials, ranked by the learned PET-MAD, varied the grains' slide, the boundary's number of atoms and its repeat, at the crystal's composition. r²SCAN relaxed the lowest candidates, and this is the lowest of those that ended soundly, or the simplest that ties with it."}, "in_the_perfect_crystal": [{"form": "in place of Mo", "r²SCAN": {"site_without_the_guest": {"neighbours": "10 Si at a mean 2.60 Å and 4 Mo at a mean 3.20 Å", "Voronoi_volume_A3": 13.3}, "guest_off_that_site_A": 0.73, "guest_to_neighbours_A": {"Si": [2.26, 2.26, 2.3, 2.69, 2.69], "Mo": [2.69, 3.33, 3.33]}, "guest_Voronoi_volume_A3": 13.8, "largest_move_of_the_host_A": 0.18, "guest_Bader_charge_e": -1.48}}], "at_the_boundary": [{"form": "in place of Mo, 0.7 Å from the plane (the roomiest site)", "such_places_per_nm2": 3.69, "r²SCAN": {"site_without_the_guest": {"neighbours": "8 Si at a mean 2.57 Å and 5 Mo at a mean 3.27 Å", "Voronoi_volume_A3": 14.4}, "guest_off_that_site_A": 1.07, "guest_to_neighbours_A": {"Si": [2.2, 2.25, 2.33], "Mo": [2.59, 2.59, 3.19]}, "guest_Voronoi_volume_A3": 14.1, "largest_move_of_the_host_A": 1.56, "guest_Bader_charge_e": -1.49, "segregation_energy_eV": -2.73}}, {"form": "in place of Mo, 2.2 Å from the plane", "such_places_per_nm2": 3.69, "r²SCAN": {"site_without_the_guest": {"neighbours": "9 Si at a mean 2.60 Å and 5 Mo at a mean 3.22 Å", "Voronoi_volume_A3": 14.0}, "guest_off_that_site_A": 0.81, "guest_to_neighbours_A": {"Si": [2.22, 2.22, 2.27, 2.28], "Mo": [2.49]}, "guest_Voronoi_volume_A3": 13.3, "largest_move_of_the_host_A": 1.37, "guest_Bader_charge_e": -1.83, "segregation_energy_eV": -2.46}}, {"form": "in place of Mo, on the plane", "such_places_per_nm2": 3.69, "r²SCAN": {"site_without_the_guest": {"neighbours": "10 Si at a mean 2.65 Å and 4 Mo at a mean 3.29 Å", "Voronoi_volume_A3": 14.2}, "guest_off_that_site_A": 1.02, "guest_to_neighbours_A": {"Si": [2.29, 2.36, 2.42, 2.63, 2.68], "Mo": [2.58, 2.63]}, "guest_Voronoi_volume_A3": 14.8, "largest_move_of_the_host_A": 0.39, "guest_Bader_charge_e": -1.09, "segregation_energy_eV": -2.14}}, {"form": "off its site, 1.1 Å from the plane, with one Mo site left empty 1.6 Å away", "such_places_per_nm2": 3.69, "r²SCAN": {"site_without_the_guest": {"neighbours": "10 Si at a mean 2.64 Å and 4 Mo at a mean 3.21 Å", "Voronoi_volume_A3": 13.9}, "guest_off_that_site_A": 1.55, "guest_to_neighbours_A": {"Si": [2.32, 2.34, 2.37, 2.47, 2.7, 2.83], "Mo": [2.39, 2.65]}, "guest_Voronoi_volume_A3": 14.4, "largest_move_of_the_host_A": 0.44, "guest_Bader_charge_e": -1.27, "segregation_energy_eV": -1.65}}, {"form": "in place of Mo, 3.4 Å from the plane (the tightest site)", "such_places_per_nm2": 3.69, "r²SCAN": {"site_without_the_guest": {"neighbours": "10 Si at a mean 2.61 Å and 4 Mo at a mean 3.20 Å", "Voronoi_volume_A3": 13.4}, "guest_off_that_site_A": 0.72, "guest_to_neighbours_A": {"Si": [2.2, 2.39, 2.61, 2.63], "Mo": [2.7, 2.72]}, "guest_Voronoi_volume_A3": 14.5, "largest_move_of_the_host_A": 0.46, "guest_Bader_charge_e": -1.1, "segregation_energy_eV": -0.81}}], "lowest_form": {"segregation_energy_eV": {"r²SCAN": -2.73, "PBEsol": -2.51, "RPBE": -2.38}, "agreement": "The methods agree on the sign. In r²SCAN, PBEsol and RPBE the boundary binds the guest. They span 0.35 eV, or 13% of the largest."}, "cohesion": {"method": "The cell is parted at the weakest cut that was found for the clean boundary (others may be as weak) by 13 Å of vacuum, with a dipole correction, and relaxed. The change in the work of separation is the guest's energy on the faces less that in its lowest form at the boundary (Rice and Wang's measure), so a positive one strengthens it and a negative one embrittles it. This is ideal brittle parting, with no plasticity, and it matters only as far as the guest gathers there. r²SCAN relaxed 4 of the potential's forms on the faces.", "lab_check": "Too few measurements could be compared to pass or fail our changes to cohesion in conducting compounds. r²SCAN had the right sign for 0 of 2 guests that mechanical tests find to strengthen NiAl's boundaries, or for 2 of 2 with the guest left where the cut finds it. No other compound was checked.", "doubts": ["Some of these results are doubtful; see the notes after them."], "with_the_guest_in_its_lowest_form_on_or_just_under_either_face": {"form": "0.7 Å beyond the outermost plane of a face that ends in Mo and Si, with one Mo site left empty on the other face", "r²SCAN": {"site_without_the_guest": {"neighbours": "6 Si at a mean 2.51 Å and 2 Mo at a mean 3.18 Å"}, "guest_to_neighbours_A": {"Si": [2.22, 2.26], "Mo": [2.48, 2.64]}, "largest_move_of_the_host_A": 0.64, "guest_Bader_charge_e": -1.31, "change_in_work_function_eV": 0.22, "segregation_energy_eV": -6.7}, "change_in_work_of_separation_eV_per_guest": {"r²SCAN": -3.97, "PBEsol": -3.71, "RPBE": -3.67}, "at_this_coverage": {"r²SCAN": {"J_m2": -0.78, "percent_of_the_clean_work": -22.0}}, "agreement": "The methods agree on the sign. In r²SCAN, PBEsol and RPBE it lowers the work of this parting, which may not be the easiest. They span 0.30 eV, or 8% of the largest."}, "with_the_guest_left_where_that_cut_finds_it": "the same form", "notes_on_the_results": {"doubts": ["A form on the faces that relaxed about 0.3 eV lower isn't counted, since in it the guest and another defect lie apart.", "In r²SCAN, on the faces, the cell without the guest is magnetic, which may be an artefact.", "So its faces are metastable, and the value of a guest that disturbs them is unsure by up to about 0.4 eV."]}}, "structure": {"about": "The lowest form at the boundary, relaxed in r²SCAN, in Å, from the guest outwards. The boundary is normal to z.", "cell": [[6.792, -5.982, 0.0], [6.792, 5.982, 0.0], [0.0, 0.0, 24.034]], "atoms": "P 0.00 0.00 0.00; Si 0.82 -0.49 1.98; Si -2.24 -0.12 0.18; Si 1.48 1.19 -1.35; Mo 0.94 2.07 1.22; Mo 1.21 -1.36 -1.84; Si -1.07 -2.36 -0.91; Si -1.17 2.67 -0.06; Si -1.00 -0.58 -2.89; Mo -1.38 0.40 2.84; Si 2.73 -1.47 1.04; Si -1.01 2.01 -2.42; Si 1.10 -3.17 0.04; Mo 3.60 0.31 -0.43; Si -3.39 1.19 -1.40; Si -1.34 2.87 2.36; Mo -3.23 -1.38 -1.87; Si 0.92 -3.13 2.41; Si 1.27 0.31 -3.84; Si 0.87 1.23 3.78; Si 1.32 3.75 -0.93; Si -1.35 -2.16 3.20; Mo -3.45 2.08 1.19; Mo 3.10 0.37 2.81; Si -3.75 -0.52 1.86; Mo -1.19 -3.89 1.21; Si 3.61 -2.21 -0.95; Si 3.43 2.82 0.04; Mo 1.30 2.86 -3.31; Si 3.54 -0.53 -2.84; Mo 0.90 -1.36 4.28; Si 0.32 4.51 1.02; Mo -0.99 -3.13 -3.34; Si 3.61 2.00 -2.39; Si 1.22 -3.96 -2.38; Si 3.22 2.90 2.33; Si 1.26 -2.26 -4.31; Mo -0.99 4.55 -1.93; Mo -0.99 1.16 -4.82; Si -3.26 0.31 -3.86; Si 0.92 3.78 3.31; Si 3.21 -2.22 3.32; Si -0.96 -4.92 -1.27; Si -3.65 1.21 3.74; Si -1.37 2.07 4.79; Si -1.37 -0.49 5.23; Mo -3.29 2.87 -3.33; Mo -5.50 0.35 -0.41; Si 5.26 -0.31 1.70; Si -0.99 -1.41 -5.33; Mo -3.64 -1.35 4.25; Si -0.99 3.72 -4.30; Si -3.25 -2.27 -4.32; Si 3.16 2.07 4.77; Mo 3.54 1.15 -4.83; Si 3.16 -0.48 5.24; Si -1.37 -4.76 3.74; Si -5.53 -0.52 -2.82; Si 0.88 -3.92 4.79; Si 1.28 1.99 -5.80; Si 0.89 0.38 6.25; Mo -1.37 4.64 4.25; Mo 1.28 -0.56 -6.30; Mo 0.89 2.94 5.73; Mo -5.92 0.36 2.80; Si 3.54 -1.41 -5.34; Mo -1.38 -3.04 5.72; Mo 1.28 -4.83 -4.83; Si -3.26 1.99 -5.81; Si 5.80 0.30 -3.84; Mo -3.24 -0.57 -6.30; Si -0.99 -4.00 -5.80; Si 1.28 4.57 -5.33; Si 0.88 -2.20 6.74; Mo 3.15 -3.05 5.74; Si -3.64 0.38 6.24; Si -0.98 0.30 -7.25; Mo -1.38 1.23 7.21; Si -0.99 2.85 -6.81; Si 1.27 -3.13 -6.81; Si -1.38 3.80 6.71; Si -5.90 -0.49 5.23; Si -3.64 -2.20 6.72; Mo 3.14 1.23 7.20; Si -1.38 -1.34 7.74; Si 3.55 0.30 -7.25; Mo -0.99 -2.28 -7.78; Si 3.54 2.85 -6.81; Si 5.41 0.38 6.24; Si 3.15 -1.34 7.74; Si 1.29 1.15 -8.29; Si 0.88 2.07 8.21; Mo 5.81 -0.57 -6.30; Mo 0.88 -4.76 7.20; Mo 1.28 3.70 -7.78; Mo 0.88 -0.47 8.70; Mo 3.54 -2.28 -7.78; Si 1.25 -1.44 -8.74; Si -3.24 1.14 -8.29; Si 0.88 4.64 7.74; Si -5.51 0.30 -7.25; Si -1.39 -3.91 8.20; Si -3.65 2.07 8.21; Mo -3.65 -0.47 8.70; Si -3.28 -1.44 -8.74; Mo -0.94 1.97 -9.23; Si -0.97 -4.84 -8.29; Si -1.00 -0.54 -9.64; Si 0.88 -3.06 9.21; Si -1.39 0.40 9.64; Si -1.39 2.93 9.20; Si -1.01 4.54 -8.74; Mo 3.59 1.97 -9.23; Si 3.14 0.40 9.64; Mo 1.32 -4.01 -9.23; Si 3.14 2.93 9.21; Mo 5.41 -0.46 8.69; Si 3.53 -0.54 -9.64; Mo -1.38 -2.17 10.14; Si 1.47 2.71 -10.31; Mo 3.15 -2.17 10.14; Si -0.79 -3.28 -10.31; Mo 1.14 0.24 -10.80; Si 0.87 1.31 10.75; Mo 0.89 3.81 10.14; Si -3.06 2.71 -10.31; Si -5.52 -0.54 -9.64; Si 0.84 -1.35 11.06; Si -5.92 0.40 9.64; Mo -3.39 0.24 -10.80; Si 1.88 -2.16 -11.05; Si -3.66 1.31 10.75; Si -2.64 -2.16 -11.05; Si -0.38 3.82 -11.05; Si -3.69 -1.35 11.06; Si -1.39 -4.67 10.75; Mo -1.42 2.05 11.63; Si -1.42 4.63 11.06; Si -1.18 -0.38 12.02; Mo 5.66 0.24 -10.80; Mo 3.11 2.05 11.63; Mo 0.84 -3.93 11.63; Si 3.35 -0.38 12.02; Si -5.71 -0.38 12.02"}, "run_times": ["relaxations with the learned potential PET-MAD, which propose the guest's sites, 3 runs (81 to 144 atoms): 71 to 278 s each on 16 vCPUs (AMD EPYC).", "r²SCAN relaxation, 23 runs (81 to 144 atoms): 45 to 4,238 s each on 8 vCPUs (AMD EPYC, Intel Xeon).", "r²SCAN single point, with a search for lower electronic states, in the DFT code, 4 runs (81 atoms): 231 to 673 s each on 8 vCPUs (AMD EPYC, Intel Xeon).", "PBEsol stresses of the perfect crystal, for its lattice, in the DFT code (3 atoms): 20 s on 16 vCPUs (AMD EPYC).", "PBEsol single point, with a search for lower electronic states, in the DFT code, 4 runs (81 atoms): 78 to 506 s each on 8 vCPUs (AMD EPYC, Intel Xeon).", "RPBE stresses of the perfect crystal, for its lattice, in the DFT code (3 atoms): 19 s on 16 vCPUs (AMD EPYC).", "RPBE single point, with a search for lower electronic states, in the DFT code, 4 runs (81 atoms): 99 to 111 s each on 8 vCPUs (AMD EPYC).", "r²SCAN single point, with a search for lower electronic states, in the DFT code, 5 runs (144 to 432 atoms): 26 to 87 s each on one H100.", "r²SCAN single point, with a search for lower electronic states, in the DFT code, 5 runs (144 atoms): 357 to 999 s each on 16 vCPUs (AMD EPYC, Intel Xeon).", "PBEsol single point, with a search for lower electronic states, in the DFT code (144 atoms): 277 s on 16 vCPUs (AMD EPYC).", "PBEsol single point, with a search for lower electronic states, in the DFT code, 2 runs (144 atoms): 15 to 22 s each on one H200.", "RPBE single point, with a search for lower electronic states, in the DFT code (144 atoms): 259 s on 16 vCPUs (AMD EPYC).", "RPBE single point, with a search for lower electronic states, in the DFT code, 4 runs (144 to 432 atoms): 19 to 32 s each on one H100.", "r²SCAN relaxation, in which at least one calculation stopped for want of memory, 5 runs: 994 to 3,301 s each on 8 vCPUs (AMD EPYC, Intel Xeon).", "r²SCAN relaxation, 6 runs (144 to 432 atoms): 14 to 38 s each on one H100.", "PBEsol single point, with a search for lower electronic states, in the DFT code, 3 runs (144 to 432 atoms): 20 to 49 s each on one H100.", "RPBE single point, with a search for lower electronic states, in the DFT code (144 atoms): 39 s on one H200.", "rev-vdW-DF2 stresses of the perfect crystal, for its lattice, in the DFT code (3 atoms): 36 s on 16 vCPUs (Intel Xeon).", "rev-vdW-DF2 single point, with a search for lower electronic states, in the DFT code, 2 runs (81 atoms): 89 to 112 s each on 8 vCPUs (AMD EPYC).", "rev-vdW-DF2 single point, with a search for lower electronic states, in the DFT code, 2 runs (432 atoms): 25 to 34 s each on one H100."]}